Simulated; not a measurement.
{"formula": "Sr4AlNbO8", "space_group": "P2_1/c", "property": "surface energy and band edges", "of": {"face": "(0 0 1)", "terminations": ["AlO, with O at 0.42 Å beneath it as cut", "Sr, with O at 0.48 Å beneath it as cut"]}, "method": {"name": "r²SCAN on a slab, with HSE06 for the band edges that are marked so", "program": "dft", "known_error": "In our tests on ten faces, ionisation energies were on average 0.4 eV off in HSE06 and 0.8 in r²SCAN, and up to 1.1 and 1.7 too low (MgO), and seven faces' affinities 0.3 and 0.4 eV off on average, and up to 0.9 and 1.2; the surface energy is untested."}, "notes": ["The cut breaks 16.8 Sr–O (2.38 to 2.92 Å) and 2.4 Al–O (1.77 Å) bonds per nm², for the two new faces together.", "The slab's two sides differ, so its energy and stress are their means, and any pair of numbers is in the order of the terminations.", "The slab is bare and stoichiometric. A learned potential (PET-OMat) chose its cut and starting positions, from which r²SCAN relaxed it, with its middle held. A reconstruction may have been missed.", "The remaining notes are on the crystal's structure and ground state.", "In a wide-gap oxide of Ti, V, Nb, Ta, Mo or W, the gap in r²SCAN is typically 0 to 15% below the measured edge of absorption, by our tests."], "structure": {"cell": {"a": 7.175, "b": 5.821, "c": 19.715, "beta": 97.55}, "sites": [["Sr", "4e", 0.0019, 0.2499, 0.3651], ["Sr", "4e", 0.2115, 0.2205, 0.5463], ["Sr", "4e", 0.3611, 0.7162, 0.7906], ["Sr", "4e", 0.4738, 0.7516, 0.0966], ["Al", "4e", 0.2321, 0.7163, 0.4428], ["Nb", "4e", 0.1609, 0.2406, 0.7111], ["O", "4e", 0.0026, 0.5108, 0.7442], ["O", "4e", 0.049, 0.7099, 0.8747], ["O", "4e", 0.1604, 0.699, 0.0219], ["O", "4e", 0.2526, 0.0844, 0.9431], ["O", "4e", 0.2885, 0.0333, 0.1617], ["O", "4e", 0.2964, 0.5097, 0.1786], ["O", "4e", 0.3212, 0.2239, 0.2948], ["O", "4e", 0.439, 0.6589, 0.9216]], "relaxed_in": "r²SCAN", "starting_structure": "a calculated one from the Materials Project", "slab": {"atoms": 112, "thickness_A": 39.1, "surface_cell": {"a": 5.82, "b": 7.18, "gamma": 90.0}}}, "values": {"mean_surface_energy_J_per_m2": 1.09, "ionisation_energy_eV": [4.91, 3.51], "electron_affinity_eV": [1.34, -0.06], "ionisation_energy_hse06_eV": [5.62, 4.18], "electron_affinity_hse06_eV": [1.01, -0.43], "mean_tensile_surface_stress_averaged_over_directions_N_per_m": 0.4, "outer_atoms_move_out_from_slab_middle_A": [{"O": 0.0, "Al": -0.41}, {"Sr": -0.15}]}, "ground_state": {"method": "r²SCAN", "program": "dft", "energy_above_hull_meV_per_atom": 5, "magnetic_order": "none"}, "notes_on_the_results": {"notes": ["The slab's lowest empty level lies 0.6 eV below the crystal's conduction band. It isn't counted as a state of the face, since it is bound by under 0.7 eV, if at all, and so probably spreads into the vacuum."]}, "run_times": {"this_property": ["The learned potential PET-OMat, first guess at the structure, which DFT may not use (56 atoms): 9 s on 4 vCPUs (Intel Xeon).", "The learned potential PET-OMat, screening and relaxations of candidate slabs, 4 runs: from 4.6 min (at most 128 atoms, 1 face) to 16 min (at most 128 atoms, 9 faces) on 16 vCPUs (AMD EPYC), summing to 39 min.", "r²SCAN relaxation in a fixed cell, 6 runs (cell with vacuum): from 29 s (56 atoms, 9 k-points, 7 steps) to 2.5 min (112 atoms, 9 k-points, 11 steps) on 16 vCPUs (AMD EPYC), summing to 7.3 min.", "r²SCAN single point, 16 runs: from 10 s (56 atoms, 20 k-points) to 6.3 min (224 atoms, 8 k-points, cell with vacuum) on 16 vCPUs (AMD EPYC), summing to 21 min.", "r²SCAN single point (224 atoms, 40 k-points, cell with vacuum): 32 min on 32 vCPUs (Intel Xeon).", "r²SCAN single point with band energies, 5 runs: from 9 s (56 atoms, 8 k-points, bands at 1 k-point) to 4.4 min (168 atoms, 8 k-points, bands at 13 k-points, cell with vacuum) on 16 vCPUs (AMD EPYC), summing to 12 min.", "HSE06 single point with band energies (56 atoms, 8 k-points, bands at 1 k-point): 34 s on 32 vCPUs (AMD EPYC).", "HSE06 single point, 3 runs (cell with vacuum): from 81 s (56 atoms, 6 k-points) to 4.5 min (112 atoms, 3 k-points) on 16 vCPUs (AMD EPYC), summing to 9.8 min.", "Together these used 41 vCPU-hours.", "These runs were for 4 cuts of its faces together."]}}